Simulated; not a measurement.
{"formula": "In2GeTe4", "space_group": "I-42m", "property": "relaxed structure and formation energy", "method": {"name": "r²SCAN+rVV10", "program": "dft", "known_error": "On compounds with a large volume per atom in our tests, it missed measured formation enthalpies by 0.06 eV per atom and volumes by 1.7% on average. Its competing phases and elements may have used one too. Put on one zero, their energies agreed within 0.13 meV per atom in nine of ten, but about one magnetic run in fifty ended in another state."}, "notes": ["A learned potential took the relaxation's first steps, and DFT finished it. No distortion of lower symmetry was looked for, except any that an order of spins or orbitals brings, so the crystal may be unstable against one.", "The values with spin–orbit coupling rest on a further run, with no atom moved. All the others leave it out.", "The hull is built from a list of measured and predicted phases of these elements, in the same method. Most of those were relaxed by a learned potential and then loosely by DFT, which in a few left the potential's cell as it was.", "The formation energy is relative to fcc In, diamond Ge and trigonal Te.", "Our list of phases has no other structure of this formula, so none was compared."], "caution": "Some of these results are doubtful; see the notes after them.", "values": {"formation_energy_eV_per_atom": -0.213, "energy_above_hull_meV_per_atom": 114, "cohesive_energy_eV_per_atom": 2.98, "band_gap_eV": 0.0, "states_at_fermi_level_per_eV_per_atom": 0.03, "unenhanced_sommerfeld_coefficient_mJ_per_K2_per_mol_of_atoms": 0.07, "density_g_per_cm3": 5.4, "volume_Å3_per_atom": 35.73, "magnetic_order": "none", "formation_energy_with_spin_orbit_eV_per_atom": -0.209, "band_gap_with_spin_orbit_eV": 0.0, "states_at_fermi_level_with_spin_orbit_per_eV_per_atom": 0.02, "dimensions_of_bonding": 3, "is_polar": false, "nearest_neighbours_Å": {"In–Te": 2.82, "Ge–Te": 2.91}, "neighbours": {"In": "4 Te at 2.82 Å [InTe₄ tetrahedron, angles 104 to 112°]", "Ge": "4 Te at 2.91 Å [GeTe₄ tetrahedron, angles 105 to 119°]", "Te": "2 In at 2.82 Å and 1 Ge at 2.91 Å"}, "lowest_mixture_of_other_formulas": [{"formula": "In2Te3", "space_group": "Cc", "share_of_atoms": 0.476, "formation_energy_eV_per_atom": -0.42, "structure_is_from": "our own calculations"}, {"formula": "InGeTe3", "space_group": "P-31m", "share_of_atoms": 0.476, "formation_energy_eV_per_atom": -0.266, "structure_is_by_analogy": true}, {"formula": "Ge", "share_of_atoms": 0.048}], "energy_above_that_mixture_meV_per_atom": 114}, "structure": {"cell": {"a": 6.245, "c": 12.823}, "sites": [["In", "4d", 0, 0.5, 0.25], ["Ge", "2a", 0, 0, 0], ["Te", "8i", 0.2165, 0.2165, 0.3846]], "relaxed_in": "r²SCAN+rVV10", "before_relaxation": {"source": "a calculated one from the Alexandria database", "space_group": "I-42m", "cell": {"a": 6.33, "c": 13.117}, "sites": [["In", "4d", 0, 0.5, 0.25], ["Ge", "2a", 0, 0, 0], ["Te", "8i", 0.2184, 0.2184, 0.3839]]}}, "notes_on_the_results": {"notes": ["The states at the Fermi level are averaged over about 0.1 eV. Its bands overlap so little that this average may be what gives it most of them, so they and the Sommerfeld coefficient are only rough.", "In a separate calculation of its elastic constants at 0 K, a strain lowered the structure's energy, so it came out mechanically unstable. These values are for it undistorted.", "No moments survive from a start with parallel spins.", "Any gap is under 0.05 eV, as the valence and conduction bands touch or nearly do.", "With spin–orbit coupling any gap is at most 0.02 eV.", "Its bands, in r²SCAN+rVV10, touch or overlap only slightly, and that functional can close a real gap."]}, "run_times": {"relaxation_and_ground_state": ["The learned potential PET-MAD, first guess at the structure, which DFT may not use (7 atoms): 12 s on 4 vCPUs (AMD EPYC).", "r²SCAN+rVV10 single point, 3 runs (7 atoms): from 10 s (147 k-points, light settings) to 15 s (32 k-points, spin-polarised) on 4 vCPUs (AMD EPYC), summing to 39 s.", "r²SCAN+rVV10 relaxation (7 atoms, 75 k-points, 7 steps): 28 s on 4 vCPUs (AMD EPYC).", "r²SCAN+rVV10 relaxation, 2 runs (7 atoms, 5 steps): 13 s (147 k-points) and 19 s (392 k-points) on 16 vCPUs (AMD EPYC).", "r²SCAN+rVV10 single point with band energies, 2 runs (7 atoms, 200 k-points): 12 s (bands at 100 k-points) and 18 s (bands at 280 k-points) on 16 vCPUs (AMD EPYC).", "r²SCAN+rVV10 single point with band energies (7 atoms, 200 k-points, bands at 9 k-points): 14 s on 4 vCPUs (AMD EPYC).", "r²SCAN+rVV10 single point with density of states (7 atoms, 75 k-points, 600-point k-mesh for the density of states): 31 s on 4 vCPUs (AMD EPYC).", "r²SCAN+rVV10+SOC single point with density of states (7 atoms, 75 k-points, 600-point k-mesh for the density of states): 47 s on 16 vCPUs (AMD EPYC).", "r²SCAN+rVV10+SOC single point with band energies (7 atoms, 75 k-points, bands at 8 k-points): 11 s on 16 vCPUs (Intel Xeon).", "Together these used 40 vCPU-minutes."]}}